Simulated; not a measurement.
{"formula": "Zn3BeSe4", "space_group": "P-43m", "property": "doping limits", "method": {"name": "r²SCAN supercells of the charged native defects, at one k-point, corrected for their size, and set against HSE06's band edges", "program": "VASP 6.6.1, with our DFT code for the band edges and the permittivity, and pydefect 0.10.1 for the correction", "known_error": "Where two crystals' limits differed by 0.75 eV or more, the one with the lower value had reached the higher measured carrier density in 26 of 26 p-type pairs, mostly against three oxides, and 36 of 47 n-type ones, and in wide gaps the limits can be too hopeful by 0.7 eV or more."}, "notes": ["The limits are from vacancies of Zn, Be and Se; interstitial Zn, Be and Se; the antisites Se on Zn, Se on Be, Zn on Se and Be on Se. Net charges are in brackets, with any spin. With its electrons paired, each is taken at its usual charges, or, if it has none, at growing charges of both signs, up to one that is too great for it, and beyond 4 only as far as its ions' full charges lead. Unpaired electrons are tried where one of those states has a level for them. A listed state needn't be the defect's stable one anywhere in the gap, and at a high charge may include carriers that the host traps beside it. The supercell has 48 atoms, and its images lie 9.6 Å apart. There, at one mean-value k-point, away from Γ, VASP relaxed 54 defect structures with PBEsol, and then, with r²SCAN, each defect's best at each charge that it held. A relaxation stops, often at its first step in the second functional, once it is predicted to gain under 4 meV more in the first or 8 meV in the second, and that gain is counted. One that runs out of steps may have up to 50 meV left. The size correction (after Kumagai and Oba) uses a static permittivity of 9.0.", "A limit is the Fermi level at which the first of these native defects costs nothing, and says nothing of whether a dopant dissolves or is shallow.", "The remaining notes are on the crystal's structure and ground state.", "The gap in r²SCAN is typically 20 to 30% too narrow, by our tests."], "caution": "Some of these results are doubtful; see the notes after them.", "structure": {"cell": {"a": 5.54}, "sites": [["Zn", "3c", 0, 0.5, 0.5], ["Be", "1a", 0, 0, 0], ["Se", "4e", 0.2367, 0.2367, 0.2367]], "relaxed_in": "r²SCAN", "starting_structure": "a calculated one, made by putting other elements into a structure from the Materials Project or the Crystallography Open Database and relaxing it with the learned potential PET-OMat"}, "values": {"host_band_gap_eV": 2.99, "p_type_limit_above_valence_band_eV": null, "n_type_limit_below_conduction_band_eV": 0.42, "growth_for_these_limits": "the best for each doping"}, "ground_state": {"method": "r²SCAN", "program": "our DFT code", "energy_above_hull_meV_per_atom": 17, "magnetic_order": "none"}, "notes_on_the_results": {"notes": ["Aligned by the mean electrostatic potential, HSE06's valence-band top lies 0.33 eV below r²SCAN's, and its conduction-band bottom 0.18 eV above r²SCAN's, whose gap is 2.48 eV with the supercell's settings. The chemical potentials are bounded by the crystal's competing phases, calculated in our DFT code with r²SCAN at 0 K. Any lower form of its own formula is ignored. These energies put the crystal 17 meV per atom above its competing phases of other formulas, which is within the functional's error, so it is taken as level with them, which narrows the chemical potentials' range or fixes them.", "p-type limit: not settled, since the whole cell rearranged around one form of Be on Se (4+), which might pin first. The structures that did settle put it at −0.45 eV or more, counted from the valence-band top into the gap. Only with the Fermi level at that value would interstitial Be (2+) cost nothing. This is with chemical potentials, counted from the elements at 0 K, of −1.70 eV for Zn, −1.88 eV for Be and 0.00 eV for Se, in equilibrium with elemental Se, solid BeSe from the Materials Project and solid ZnSe from the Materials Project.", "In that growth, with the Fermi level at the valence-band top, the formation energies, in the order in which the donors would pin it, are 0.90 eV for interstitial Be (2+), 0.93 eV for Se on Zn (2+), 1.02 eV for Se on Be (2+), 1.11 eV for interstitial Zn (2+), 1.24 eV for the Se vacancy (2+), 3.11 eV for Be on Se (4+), 4.20 eV for Zn on Se (4+), 1.21 eV for Se on Zn (+, spin 1/2), 1.22 eV for Se on Be (+, spin 1/2), 3.99 eV for Zn on Se (3+, spin 1/2), 4.29 eV for Be on Se (3+, spin 1/2), 3.59 eV for Zn on Se (2+), 4.35 eV for Be on Se (2+), 2.98 eV for the Se vacancy (+, spin 1/2), 3.46 eV for interstitial Zn (+, spin 1/2), 3.70 eV for interstitial Be (+, spin 1/2), 4.86 eV for Zn on Se (+, spin 1/2) and 6.03 eV for Be on Se (+, spin 1/2). Where a defect costs more at a greater charge, by these energies it never takes that charge with the Fermi level in the gap. Interstitial Be (2+) has 4 Se at 2.30 Å.", "n-type limit: 0.42 eV, counted from the conduction-band bottom into the gap. With the Fermi level there, the Be vacancy (2−) costs nothing. This is with chemical potentials, counted from the elements at 0 K, of 0.00 eV for Zn, −0.18 eV for Be and −1.70 eV for Se, in equilibrium with elemental Zn, solid BeSe from the Materials Project and solid ZnSe from the Materials Project.", "In that growth, with the Fermi level at the conduction-band bottom, the formation energies, in the order in which the acceptors would pin it, are −0.85 eV for the Be vacancy (2−), −0.68 eV for the Zn vacancy (2−), 1.14 eV for the Se vacancy (2−), 1.95 eV for the Se vacancy (3−, spin 1/2), 2.97 eV for Zn on Se (3−, spin 1/2), 1.99 eV for Zn on Se (2−), 4.36 eV for Zn on Se (4−), 3.29 eV for Be on Se (3−, spin 1/2), 4.48 eV for Be on Se (4−), 1.32 eV for the Be vacancy (−, spin 1/2), 2.67 eV for Be on Se (2−), 4.71 eV for interstitial Se (3−, spin 1/2), 3.19 eV for interstitial Se (2−), 1.68 eV for the Zn vacancy (−, spin 1/2), 1.80 eV for the Se vacancy (−, spin 1/2), 2.18 eV for Zn on Se (−, spin 1/2), 3.13 eV for Be on Se (−, spin 1/2) and 4.34 eV for interstitial Se (−, spin 1/2). Where a defect costs more at a greater charge, by these energies it never takes that charge with the Fermi level in the gap. Around the Be vacancy (2−), its 4 nearest Se (at first 2.27 Å away) move about 0.05 Å outwards.", "HSE06 often falls short in a gap this wide. DD-RSH-CAM, a hybrid whose exact exchange follows the crystal's screening in r²SCAN, puts the band edges 3.6 eV apart, by our DFT code and without spin–orbit coupling. With its edges in place of HSE06's, the same defects would give an n-type limit of 0.77 eV. In our tests on four oxides and nitrides, published n-type limits lay within about 0.2 eV of DD-RSH-CAM's, and three p-type ones between the two hybrids'.", "Se on Zn (4+), Se on Zn (3+), Se on Be (4+) and Se on Be (3+) are left out, since each doesn't hold that charge here, and takes electrons from the valence band or from distant atoms. Whether a defect holds a charge was tested only in PBEsol or r²SCAN, so a state that is left out might be held with the Fermi level between r²SCAN's band edge and HSE06's. A hole or an electron in a wide orbital that is made of a band's own states is taken to move with that band's edge from r²SCAN to HSE06. The formation energies above include that change, which is 0.33 eV for the Zn vacancy (−, spin 1/2) and 0.18 eV for interstitial Se (3−, spin 1/2)."]}, "run_times": {"this_property": ["Our DFT code, r²SCAN single point (8 atoms, 54 k-points): 6 s on 4 vCPUs (AMD EPYC).", "Our DFT code, HSE06 single point (8 atoms, 54 k-points): 13 s on 16 vCPUs (AMD EPYC).", "Our DFT code, r²SCAN single point with band energies (8 atoms, 108 k-points, bands at 4 k-points): 8 s on 4 vCPUs (AMD EPYC).", "Our DFT code, r²SCAN DFPT Γ-point phonons, permittivity and Born charges with their ground state (8 atoms, 5×5×5 k-mesh, further k-points of its own for the field's response): 22 s on 16 vCPUs (AMD EPYC).", "pydefect, finite-size charge corrections, 90 runs: 2 to 4 s each on 4 vCPUs, summing to 5.0 min.", "Our DFT code, r²SCAN DFPT permittivity and Born charges with their ground state (8 atoms, 5×5×5 k-mesh, further k-points of its own for the field's response): 31 s on 4 vCPUs (AMD EPYC).", "Our DFT code, RPA@r²SCAN dielectric matrix at one q-point with its ground state (8 atoms, 4 k-points, 709 empty bands, 150 eV screening cutoff): 9 s on 16 vCPUs (AMD EPYC).", "Our DFT code, DD-RSH-CAM single point (8 atoms, 54 k-points): 20 s on 16 vCPUs (AMD EPYC).", "Its runs, timed or not, include those on the perfect crystal, and any on an element, but not those behind its hull of competing phases."]}}